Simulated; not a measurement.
{"formula": "Ba3ScP3", "space_group": "Pnma", "property": "spin–orbit splittings at the band edges", "method": {"name": "r²SCAN with spin–orbit coupling", "program": "dft", "known_error": "In our tests on 11 semiconductors with no atom heavier than tellurium, r²SCAN's split-off energies were typically 5% under the measured ones (in Carrier and Wei, arXiv:cond-mat/0403409), while its gaps are usually too narrow, and its spin splittings have had only one test against measurement (Sakano et al., arXiv:1205.3005)."}, "notes": ["The bands, and so the gap, were made self-consistent with spin–orbit coupling, with no atom moved.", "The crystal has an inversion, which with time reversal keeps every level twofold, so no band's spins are split.", "Coordinates of k are in the reciprocal axes of the conventional cell.", "The remaining notes are on the crystal's structure and ground state.", "The gap in r²SCAN+rVV10 is typically 20 to 30% too narrow, by our tests."], "structure": {"cell": {"a": 13.378, "b": 4.563, "c": 14.468}, "sites": [["Ba", "4c", 0.0808, 0.25, 0.1007], ["Ba", "4c", 0.2698, 0.25, 0.2966], ["Ba", "4c", 0.3561, 0.25, 0.9981], ["Sc", "4c", 0.051, 0.25, 0.705], ["P", "4c", 0.0317, 0.25, 0.3462], ["P", "4c", 0.0903, 0.25, 0.8781], ["P", "4c", 0.2266, 0.25, 0.6315]], "relaxed_in": "r²SCAN+rVV10", "starting_structure": "a guess, made by putting other elements into another crystal's structure, and relaxing or resizing it with learned potentials"}, "values": {"r²SCAN_gap_without_the_coupling_eV": 1.32, "r²SCAN_gap_with_the_coupling_eV": 1.32, "valence_top_at": "Γ", "conduction_bottom_at": "zone-boundary point k = (0, 0.5, 0.5)", "valence_spin_splitting_meV": 0, "valence_spin_splitting_coefficient_α_eV_Å": 0, "conduction_spin_splitting_meV": 0, "conduction_spin_splitting_coefficient_α_eV_Å": 0}, "ground_state": {"method": "r²SCAN+rVV10", "program": "dft", "energy_above_hull_meV_per_atom": 0, "magnetic_order": "none"}, "notes_on_the_results": {"notes": ["Without the coupling, neither edge is a threefold level that lies clear of the other bands, so no split-off energy is given."]}, "run_times": {"this_property": ["r²SCAN single point (28 atoms, 12 k-points): 21 s on 4 vCPUs (Intel Xeon).", "r²SCAN single point (28 atoms, 60 k-points): 16 s on 16 vCPUs (AMD EPYC).", "r²SCAN single point with band energies, 2 runs (28 atoms, 12 k-points): 28 s (bands at 33 k-points) and 54 s (bands at 77 k-points) on 16 vCPUs (AMD EPYC).", "r²SCAN+SOC single point with band energies (28 atoms, 12 k-points, with a search for the band edges over many further k-points): 62 s on 16 vCPUs (AMD EPYC).", "Together these used 44 vCPU-minutes."]}}